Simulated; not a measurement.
{"formula": "SrSbO2Te", "space_group": "Cmcm", "property": "band gap and magnetic moments under pressure", "method": {"name": "r²SCAN, from cells of slightly less and more volume with the shape and atoms relaxed, at 0 K", "program": "dft", "known_error": "In our tests of r²SCAN on nine mostly stiff crystals without moments, the gap's dE/d ln V was on average 1.0 eV from the measured one and its dE/dP 7 meV per GPa, though a soft crystal's error per GPa can be many times that, and those tests say nothing of a magnet's slopes."}, "notes": ["The remaining notes are on the crystal's structure and ground state.", "Where the moments lie on non-metals, the gap in r²SCAN can be far narrower than a hybrid functional's.", "With spin–orbit coupling a gap in r²SCAN is usually too narrow, so it needn't be nearer the real one than the gap without.", "r²SCAN can choose the wrong magnetic order, or give one to a crystal that really has none."], "caution": "Some of these results are doubtful; see the notes after them.", "values": {"gap_slope_with_pressure_meV_per_GPa": null, "gap_slope_with_log_volume_eV": null, "least_direct_gap_slope_with_log_volume_eV": 1.23, "log_moment_slope_with_log_volume": 1.46, "hydrostatic_bulk_modulus_GPa": 41.9}, "structure": {"cell": {"a": 5.575, "b": 15.137, "c": 5.409}, "sites": [["Sr", "4c", 0, 0.0962, 0.25], ["Sb", "4c", 0, 0.4367, 0.25], ["O", "8e", 0.2727, 0, 0], ["Te", "4c", 0, 0.7508, 0.25]], "relaxed_in": "r²SCAN", "starting_structure": "a calculated one from the Alexandria database"}, "ground_state": {"method": "r²SCAN", "program": "dft", "energy_above_hull_meV_per_atom": 86, "band_gap_eV": 0.17, "band_gap_with_spin_orbit_eV": 0.0, "magnetic_order": "antiferromagnetic"}, "notes_on_the_results": {"notes": ["With 1% less and more volume (steps of 0.01 in ln V), and the shape and atoms relaxed, in the same magnetic order, the pressure changes by +0.43 and −0.41 GPa, which is a bulk modulus of 41.9 GPa. Each 1% of volume changes a by 0.24%, b by 0.58% and c by 0.19%.", "The r²SCAN gap changes by −32 meV when squeezed and by +13 meV when stretched. Those make no single slope. The squeezed side alone gives a dE/d ln V of 3.23 eV and the stretched side 1.33, and neither counts as a result.", "The least direct gap changes by −12 meV when squeezed and by +12 meV when stretched, so its dE/d ln V is 1.23 eV and its dE/dP is −29.4 meV per GPa.", "The integral of the spin density's size, which is 0.11 μB per atom, changes by −1.33% when squeezed and by +1.58% when stretched, so d ln m/d ln V is 1.46.", "Spin–orbit coupling closes the gap in r²SCAN, so these values, which leave it out, may be far off.", "The remaining notes are on the crystal's structure and ground state.", "In its magnetic order, a distortion strains the crystal by up to 0.2% and shifts atoms by up to 0.08 Å, which is averaged out in the structure that is given.", "The moments vanish in a run with spin–orbit coupling, so the magnetic order that is given may exist only without it."]}, "run_times": {"this_property": ["r²SCAN relaxation in a fixed cell, 7 runs (20 atoms, 96 k-points, spin-polarised): from 20 s (1 step) to 59 s (5 steps) on 16 vCPUs, summing to 5.5 min.", "r²SCAN single point with band energies, 3 runs (20 atoms, 96 k-points, spin-polarised): from 32 s to 93 s (both of those: bands at 95 k-points) on 16 vCPUs, summing to 2.6 min.", "Together these used 2.2 vCPU-hours."]}}